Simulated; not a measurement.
{"material": "Ruddlesden–Popper Sr₂TiO₄ with 2 Hf for Ti in 4 formula units, in the lowest arrangement found, stress-free", "wanted": "its permittivity, soft modes and gap, as a capacitor's dielectric", "series": ["Ruddlesden–Popper Sr₂TiO₄ with 2 M for Ti in 4 formula units, in the lowest arrangement found, stress-free: M changes", "Ruddlesden–Popper Sr₂TiO₄ with n times 1 Hf for Ti, in the lowest arrangement found, stress-free: the share changes"], "method": "Plane-wave PAW DFT in VASP 6.6.1 (a patched build, r10), at 0 K and without spin, in a neutral periodic cell, Sr₈Ti₂Hf₂O₁₆. It has a cutoff of 600 eV, mostly the GW potentials, a correction for Pulay stress, and 8 k-points, moved a quarter of a step off Γ. The learned potential PET-MAD relaxed all 2 distinct arrangements of the added and missing atoms. It then searched for distortions from 35 shaken starts, and PBEsol relaxed its lowest 3 minima and went on from the lowest. Each functional relaxed the atoms and the lattice itself, and went on downhill wherever a vibration at Γ was unstable, alone or with a strain, whose stiffness was taken from the learned potential. So only distortions with this cell's period were tried. Force constants are by central differences: along all 81 directions in PBEsol, and along the soft and polar ones (20 in r²SCAN+rVV10 and 14 in the LDA) in the others, with PBEsol's between the rest. Optical permittivities and Born charges are by perturbation theory, which VASP doesn't have for meta-GGAs. So each permittivity that is labelled r²SCAN+rVV10 has that functional's structure and forces, but PBEsol's optical part and Born charges on that structure. For fields of 1 MV/cm, the atoms are relaxed at fixed strain under the field's forces on their zero-field Born charges, with the symmetry that the field leaves. Gaps are on a finer mesh through Γ. A hybrid's is for the r²SCAN+rVV10 structure, as PBEsol's gap there plus the hybrid's change from it on a coarse mesh. The dielectric-dependent hybrid is PBE0 with its share of exact exchange set to 1 over PBEsol's mean optical permittivity there.", "definitions": "Permittivities are relative and at fixed strain, for one domain with classical ions at 0 K, and have no part from moving walls, hopping defects or carriers. a, b and c are the conventional axes of the ideal Ruddlesden–Popper structure, as this cell deforms them. Where it shears them, values along a, b and c are along the three perpendicular directions that lie nearest to them. A mean is a third of the trace. A numerical range is for every force constant being 0.1 eV/Å² stiffer or softer, and a permittivity is given as over a value where a direction that carries a dipole is too flat to resolve. The permittivity between two fields is the change in electric displacement over the change in field, each applied to the relaxed cell. An axis's soft mode is the lowest transverse vibration that gives at least a tenth of the ions' permittivity along it, or else the one that gives most. Where several give about a tenth, a slight change in the forces can change which that is. A negative frequency is an imaginary one. A polar distortion is one that allows a polarisation which the ions on their ideal sites wouldn't, and may be only a dopant's off-centring. Shifts are from the nearest ideal sites, less the anions' mean shift. Their polarisation has no part from the electrons, and includes that of the atoms that move around a dopant or vacancy, which isn't ferroelectricity. Space groups hold within 0.012 Å, and coordinations are Hoppe's effective ones. A cell's framework is the bonds of the cations on Ti's sites, up to 1.3 times each one's mean length. The cell counts as its phase while it keeps most of the ideal framework's bonds, gains few others, and keeps roughly its shape, so it may be tilted, distorted, or rebuilt around a dopant.", "known_errors": ["Against measurements, where the first method is judged by marks that were set beforehand. In these checks alone, a cell with any polar distortion counts as having a 1/ε of 0, since none of the measured crystals is ferroelectric.", "1/ε of titanates and KTaO₃ at room temperature, in r²SCAN+rVV10, PBEsol and the LDA: 5 values are off by a mean 46%, 61% and 32%, or with signs −43%, −61% and −12% (mark 20%). That misses. Scored again afterwards, with each polar cell's own permittivity: 5 values are off by a mean 36%, 42% and 32%, or with signs −33%, −41% and −12%.", "1/ε of rutile, titanates and BaZrO₃ under 50 K, in r²SCAN+rVV10, PBEsol and the LDA: 6 values are off by a mean 32%, 49% and 31%, or with signs −27%, −49% and −2.7% (mark 20%). That misses.", "1/ε between undoped oxides or their axes, in r²SCAN+rVV10, PBEsol and the LDA: 20 changes are off by 23%, 24% and 26% of their mean size (mark 50%); the sign is right in 20, 20 and 20 of 20 (mark 80%). That passes. Scored again afterwards, with each polar cell's own permittivity: 20 changes are off by 24%, 26% and 26% of their mean size; the sign is right in 20, 19 and 20 of 20.", "1/ε with doping or alloying, in rutile, perovskites and MgO, where Al in rutile has only a sign, in r²SCAN+rVV10, PBEsol and the LDA: 7 changes are off by 132%, 122% and 136% of their mean size (mark 50%); the sign is right in 8, 5 and 7 of 10 (mark 80%). That misses. Scored again afterwards, with each polar cell's own permittivity: 7 changes are off by 62%, 72% and 63% of their mean size; the sign is right in 8, 6 and 7 of 10.", "Whether a crystal, alloy or strained film is ferroelectric when cold, in r²SCAN+rVV10, PBEsol and the LDA: it's right in 17, 15 and 17 of 19 (mark 80%). That passes.", "SrTiO₃'s permittivity between ±1 MV/cm at room temperature, from a fit that is probably extrapolated, and which of two directions in rutile a field lowers more, in r²SCAN+rVV10, PBEsol and the LDA: 1 value is off by 39%, 54% and 17%, or with signs 39%, 54% and 17% (mark 30%); the sign is right in 1, 1 and 1 of 1 (mark 100%). That misses.", "Undoped oxides' soft modes at room temperature, in r²SCAN+rVV10, PBEsol and the LDA: 11 values are off by a mean 17%, 27% and 15%, or with signs −14%, −27% and −9% (mark 15%). That misses.", "Undoped oxides' lattice constants at room temperature, in r²SCAN+rVV10, PBEsol and the LDA: 12 values are off by a mean 0.2%, 0.3% and 1.2%, or with signs −0.2%, −0.3% and −1.2% (mark 0.5%). That passes.", "Undoped oxides' optical permittivity, which for the first method is PBEsol's on its structure, in r²SCAN+rVV10, PBEsol and the LDA: 7 values are off by a mean 15%, 16% and 15%, or with signs 15%, 16% and 15% (mark 10%). That misses.", "Undoped oxides' gaps, mostly optical ones, in HSE06, the dielectric-dependent hybrid, r²SCAN+rVV10, PBEsol and the LDA: 18 values are off by a mean 8%, 6%, 29%, 42% and 40%, or with signs −2.6%, 3.0%, −29%, −42% and −40% (mark 10%); 11 changes are off by 38%, 20%, 38%, 48% and 43% of their mean size (mark 50%); the sign is right in 10, 11, 10, 9 and 10 of 11 (mark 80%). That passes.", "A ferroelectric cell's permittivity is that of one frozen domain. So a dopant or strain that makes it more polar can lower it here, and yet raise it at room temperature, by bringing the Curie point nearer. No such permittivity has a check against measurements.", "A finer k-mesh moved a soft mode's force constant by up to 0.1 eV/Å² in rutile, anatase and SrTiO₃, which is about 3% of a permittivity of 100, and 30% of one of 1,000. Equivalent axes can differ by as much. Four cases were repeated whole on finer meshes, which moved their gaps by under 1%.", "In the first 63 repeats in Quantum ESPRESSO, with other potentials, PBEsol's 1/ε differed by a median 3%. Soft crystals differed more: KTaO₃'s permittivity was about 330 here and 2,500 there, and BaO's 109 and 75.", "A doped cell is one arrangement, and not an average over them. So the arrangement, and the cell's shape, can decide the sign of a change, and of a trend with the share.", "The learned potential slightly favours polar forms. Of the first 135 cells that were searched again from another seed, two ended lower, by 1 and 4 meV per formula unit. "], "static_permittivity_along_a_b_c": {"r²SCAN+rVV10": [37.9, 37.9, 17.8], "PBEsol": [38.1, 38.1, 18.3], "LDA": [34.3, 34.3, 17.2]}, "mean_static_permittivity": {"r²SCAN+rVV10": 31.2, "PBEsol": 31.5, "LDA": 28.6}, "optical_permittivity_along_a_b_c": {"PBEsol on the r²SCAN+rVV10 structure": [4.55, 4.55, 4.5], "PBEsol": [4.54, 4.54, 4.47], "LDA": [4.56, 4.56, 4.49]}, "along b (the most polarisable axis in PBEsol)": {"static_permittivity's_numerical_range": {"r²SCAN+rVV10": [36.6, 39.3], "PBEsol": [37.0, 39.3], "LDA": [33.5, 35.3]}, "permittivity_between_fields_of_±1_MV_per_cm": {"r²SCAN+rVV10": 37.8, "PBEsol": 38.0, "LDA": 34.3}, "polarisation_gained_in_each_field_uC_per_cm2": {"r²SCAN+rVV10": [3.26, 3.26], "PBEsol": [3.28, 3.28], "LDA": [2.95, 2.95]}, "energy_stored_in_each_field_J_per_cm3": {"r²SCAN+rVV10": [1.63, 1.63], "PBEsol": [1.63, 1.63], "LDA": [1.48, 1.48]}}, "soft_mode_along_a_b_c_per_cm": {"r²SCAN+rVV10": [129, 129, 225], "PBEsol": [137, 137, 334], "LDA": [146, 146, 225]}, "its_share_of_the_ions'_permittivity": {"r²SCAN+rVV10": [0.22, 0.22, 0.16], "PBEsol": [0.17, 0.17, 0.52], "LDA": [0.16, 0.16, 0.12]}, "the_cell's_lowest_and_highest_optical_vibration_per_cm": {"PBEsol": [63, 820]}, "gap_eV": {"r²SCAN+rVV10": 3.08, "PBEsol": 2.66, "LDA": 2.67, "HSE06": 4.21, "dielectric-dependent hybrid": 4.69}, "dielectric-dependent_hybrid's_share_of_exact_exchange": 0.221, "space_group": {"r²SCAN+rVV10": "P2_1/c", "PBEsol": "P2_1/c", "LDA": "P2_1/c"}, "a_b_c_A": {"r²SCAN+rVV10": [3.979, 3.979, 12.614], "PBEsol": [3.989, 3.989, 12.499], "LDA": [3.954, 3.954, 12.374]}, "angles_deg": {"r²SCAN+rVV10": [90.0, 90.0, 90.0], "PBEsol": [90.0, 90.0, 90.0], "LDA": [90.0, 90.0, 90.0]}, "volume_per_formula_unit_A3": {"r²SCAN+rVV10": 99.85, "PBEsol": 99.47, "LDA": 96.7}, "mean_polar_shift_of_Ti_along_a_b_c_A": {"r²SCAN+rVV10": [0.0, 0.0, 0.0], "PBEsol": [0.0, 0.0, 0.0], "LDA": [0.0, 0.0, 0.0]}, "mean_angle_at_the_anions_that_join_octahedra_deg": {"r²SCAN+rVV10": 176.1, "PBEsol": 173.9, "LDA": 173.7}, "what_explains_them_in_r²SCAN+rVV10": {"by_element": {"Sr": {"mean_bond_A": 2.681, "shortest_bond_A": 2.405, "coordination": 8.1, "largest_shift_A": 0.08, "mean_PBEsol_born_charge_along_a_b_c_e": [2.36, 2.36, 2.72]}, "Hf": {"mean_bond_A": 2.056, "shortest_bond_A": 2.042, "coordination": 6.0, "largest_shift_A": 0.0, "mean_PBEsol_born_charge_along_a_b_c_e": [6.29, 6.29, 4.88]}, "Ti": {"mean_bond_A": 1.956, "shortest_bond_A": 1.937, "coordination": 6.0, "largest_shift_A": 0.0, "mean_PBEsol_born_charge_along_a_b_c_e": [6.28, 6.28, 5.36]}, "O": {"largest_shift_A": 0.19, "mean_PBEsol_born_charge_along_a_b_c_e": [-2.75, -2.75, -2.64]}}, "framework's_bonds": {"ideal": 24, "lost": 0, "new": 0}, "valence_edge": {"over_the_mean_potential_at_the_oxygen_cores_eV": 121.71, "elements'_shares": {"O": 0.97}}, "conduction_edge": {"over_the_mean_potential_at_the_oxygen_cores_eV": 124.78, "elements'_shares": {"Ti": 0.74, "Hf": 0.18, "Sr": 0.05}}}, "changes": {"from": "Ruddlesden–Popper Sr₂TiO₄, stress-free", "1000 over the mean static permittivity": {"r²SCAN+rVV10": 13.3, "PBEsol": 16.3, "LDA": 15.4, "methods_agree_on_the_sign": "yes"}, "the permittivity between fields of ±1 MV/cm along the most polarisable axis": {"r²SCAN+rVV10": -29.6, "PBEsol": -44.1, "LDA": -31.5, "methods_agree_on_the_sign": "yes"}, "the gap, in eV": {"r²SCAN+rVV10": 0.65, "PBEsol": 0.66, "LDA": 0.68, "HSE06": 0.66, "dielectric-dependent hybrid": 0.87, "methods_agree_on_the_sign": "yes"}}, "r²SCAN+rVV10_structure": {"cell_A": [[3.98, 3.98, 0.0], [3.977, -3.977, -0.001], [0.001, -0.001, -12.614]], "fractional_positions": {"Sr": "0.0049 0.5053 0.1453; 0.9951 0.4947 0.8547; 0.4946 0.9956 0.1479; 0.5054 0.0044 0.8521; 0.0054 0.9956 0.6479; 0.9946 0.0044 0.3521; 0.4951 0.5053 0.6453; 0.5049 0.4947 0.3547", "Hf": "0.0000 0.5000 0.5000; 0.5000 0.5000 0.0000", "Ti": "0.5000 0.0000 0.5000; 0.0000 0.0000 0.0000", "O": "0.0192 0.5181 0.6647; 0.9808 0.4819 0.3353; 0.2564 0.2433 0.4998; 0.0173 0.9834 0.1578; 0.9827 0.0166 0.8422; 0.4827 0.9834 0.6578; 0.5173 0.0166 0.3422; 0.2436 0.2433 0.9998; 0.2562 0.7569 0.4897; 0.2438 0.7569 0.9897; 0.7438 0.2431 0.5103; 0.7436 0.7567 0.5002; 0.4808 0.5181 0.1647; 0.5192 0.4819 0.8353; 0.7564 0.7567 0.0002; 0.7562 0.2431 0.0103"}}, "run_times": ["a search with the learned potential PET-MAD (28 atoms): 98 s on 16 vCPUs (AMD EPYC).", "PBEsol relaxation in VASP, 4 runs (28 atoms): 274 to 439 s each on 16 vCPUs (AMD EPYC).", "PBEsol forces on displaced atoms in VASP, 3 runs (28 atoms): 859 to 1,667 s each on 16 vCPUs (AMD EPYC, Intel Xeon).", "r²SCAN+rVV10 relaxation in VASP, 2 runs (28 atoms): 876 to 1,234 s each on 16 vCPUs (AMD EPYC).", "PBEsol permittivity and Born charges by perturbation theory in VASP, 2 runs (28 atoms): 991 to 1,000 s each on 16 vCPUs (AMD EPYC).", "r²SCAN+rVV10 forces on displaced atoms in VASP, 6 runs (28 atoms): 670 to 1,068 s each on 16 vCPUs (AMD EPYC, Intel Xeon).", "r²SCAN+rVV10 relaxation under constant forces in VASP (28 atoms): 1,084 s on 16 vCPUs (AMD EPYC).", "r²SCAN+rVV10 levels on a fine mesh in VASP (28 atoms): 345 s on 16 vCPUs (AMD EPYC).", "PBEsol relaxation under constant forces in VASP (28 atoms): 330 s on 16 vCPUs (AMD EPYC).", "PBEsol levels on a fine mesh in VASP, 2 runs (28 atoms): 199 to 377 s each on 16 vCPUs (AMD EPYC).", "LDA relaxation in VASP (28 atoms): 365 s on 16 vCPUs (AMD EPYC).", "LDA forces on displaced atoms in VASP (28 atoms): 1,384 s on 16 vCPUs (AMD EPYC).", "LDA permittivity and Born charges by perturbation theory in VASP (28 atoms): 1,056 s on 16 vCPUs (AMD EPYC).", "LDA relaxation under constant forces in VASP (28 atoms): 159 s on 16 vCPUs (AMD EPYC).", "LDA levels on a fine mesh in VASP (28 atoms): 268 s on 16 vCPUs (AMD EPYC).", "HSE06 single point in VASP (28 atoms): 1,179 s on 32 vCPUs (Intel Xeon).", "dielectric-dependent hybrid single point in VASP (28 atoms): 1,443 s on 32 vCPUs (AMD EPYC)."]}